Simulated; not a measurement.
{"formula": "Rh4SiAs3", "space_group": "Pm", "property": "plasma frequency and Fermi velocity", "method": {"name": "r²SCAN", "program": "The DFT code and BoltzTraP2 26.3.1", "known_error": "In our tests on 28 metals, its plasma frequencies missed the measured ones by 13% in the median and were mostly too high, most of all in the magnets Fe and FeSn, at 1.7 and 2.6 times the measured."}, "notes": ["BoltzTraP2 interpolated the bands from 462 irreducible k-points. The sums over the Fermi surface are at 300 K, without spin–orbit coupling. The plasma frequency is Drude's, unscreened. All electrons are taken to have one mean free path λ, which isn't calculated. Correlations that make electrons heavier are left out."], "values": {"plasma_frequency_eV": 3.0, "rms_fermi_velocity_1e5_m_per_s": 3.72, "resistivity_times_mean_free_path_1e-16_ohm_m2": 23.4, "lowest_plasma_frequency_eV": 2.17, "highest_plasma_frequency_eV": 3.58, "resistivity_times_mean_free_path_along_best_axis_1e-16_ohm_m2": 18.0, "resistivity_times_mean_free_path_along_worst_axis_1e-16_ohm_m2": 41.6}, "structure": {"cell": {"a": 5.555, "b": 3.587, "c": 6.076, "beta": 89.97}, "sites": [["Rh", "1a", 0, 0, 0], ["Rh", "1a", 0.495, 0, 0.8869], ["Rh", "1b", 0.0044, 0.5, 0.4019], ["Rh", "1b", 0.4961, 0.5, 0.5043], ["Si", "1a", 0.1951, 0, 0.6115], ["As", "1a", 0.6913, 0, 0.2832], ["As", "1b", 0.3065, 0.5, 0.1109], ["As", "1b", 0.8144, 0.5, 0.7774]], "relaxed_in": "r²SCAN", "starting_structure": "a calculated one from the Open Quantum Materials Database"}, "ground_state": {"method": "r²SCAN", "program": "dft", "energy_above_hull_meV_per_atom": 30, "magnetic_order": "none"}, "notes_on_the_results": {"notes": ["The plasma frequency is 3.58 eV along b, 3.09 at 6° from the normal to the ab plane and 2.17 at 6° from a, with a root mean square of 3.00. On their own k-mesh, these sums have 0.38 states per eV and atom at the Fermi level.", "The resistivity times λ is 18.0 × 10⁻¹⁶ Ω m² along b, 20.6 at 8° from the normal to the ab plane and 41.6 at 8° from a, with a harmonic mean of 23.4."]}, "run_times": {"this_property": ["r²SCAN single point with band energies, 3 runs (8 atoms, 400 k-points): from 13 s (bands at 171 k-points) to 26 s (bands at 320 k-points) on 16 vCPUs (AMD EPYC), summing to 57 s.", "BoltzTraP2, band interpolation and Boltzmann transport, 2 runs (8 atoms, 4 bands): 3 s (171 irreducible k-points) and 4 s (462 irreducible k-points) on 4 vCPUs (Intel Xeon).", "Together these used 16 vCPU-minutes."]}}